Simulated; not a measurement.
{"formula": "K3PmSb2Te6", "space_group": "C2/m", "property": "band gap", "method": {"name": "HSE06, without phonons or spin–orbit coupling, but for the values that name the coupling", "program": "our DFT code", "known_error": "In our tests on six semiconductors with 4f electrons in the core, HSE06's gap was narrower than the measured one, mostly an edge of absorption, by 0.35 eV on average and by up to 0.6."}, "notes": ["Real 4f levels can lie within the gap, and absorb light below it.", "Coordinates of k are in the reciprocal axes of the conventional cell.", "The remaining notes are on the crystal's structure and ground state.", "Pm is calculated as trivalent, with its 4f electrons held in the core, so their moment and levels are left out. Its PAW file is pslibrary's, regenerated with an added f projector that was set by agreement with VASP.", "The ground state's values with spin–orbit coupling are our DFT code's without it, plus the changes that VASP finds in r²SCAN, since our DFT code can't add it with our PAW files that hold 4f electrons in the core."], "caution": "The crystal's structure or ground state is in some doubt; see the notes after the results.", "values": {"band_gap_eV": 1.97, "gap_type": "indirect", "valence_top_at": "zone-boundary point k = (0, 1, 0)", "conduction_bottom_at": "zone-boundary point k = (0, 0, 0.5)", "least_direct_gap_eV": 2.13, "least_direct_gap_at": "zone-boundary point k = (0, 0, 0.5)", "band_gap_with_spin_orbit_eV": 1.81, "least_direct_gap_with_spin_orbit_eV": 2.01}, "structure": {"cell": {"a": 7.799, "b": 13.509, "c": 8.523, "beta": 107.78}, "sites": [["K", "2a", 0, 0, 0], ["K", "4g", 0, 0.3348, 0], ["Pm", "2d", 0, 0.5, 0.5], ["Sb", "4h", 0, 0.167, 0.5], ["Te", "4i", 0.2298, 0, 0.7108], ["Te", "8j", 0.2408, 0.3297, 0.7112]], "relaxed_in": "r²SCAN+rVV10", "starting_structure": "a calculated one from the Alexandria database"}, "ground_state": {"method": "r²SCAN+rVV10", "program": "our DFT code", "energy_above_hull_meV_per_atom": 6, "band_gap_eV": 1.72, "band_gap_with_spin_orbit_eV": 1.56, "magnetic_order_without_4f_moments": "none"}, "notes_on_the_results": {"notes": ["The gap with spin–orbit coupling is HSE06's, less the 0.16 eV that the coupling takes from the gap in VASP's r²SCAN on this structure. That is only an estimate, and may be too wide, since VASP's band edges weren't searched for. The least direct gap with it is estimated in the same way. The coupling can't be added in our DFT code, since our PAW files with 4f electrons in the core are only scalar-relativistic.", "The remaining notes are on the crystal's structure and ground state.", "The ground state's band edges weren't searched for again with spin–orbit coupling, so its gap with that may be too wide."]}, "run_times": {"this_property": ["Our DFT code, HSE06 single point with band energies (12 atoms, 3×3×3 k-mesh, bands at 8 k-points): 4.1 min on 16 vCPUs (Intel Xeon)."]}}